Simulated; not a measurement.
{"formula": "Ca4PNSe", "space_group": "Cmcm", "property": "large polarons", "method": {"name": "r²SCAN, by Fröhlich's model and Feynman's solution of it, from the band masses, the Born charges and the vibrations at Γ", "program": "dft", "known_error": "In our tests on six simple semiconductors and halides, the electrons' coupling lay within 20% of the value that follows from measurements in five (listed by Devreese, arXiv:cond-mat/0004497) and was half of it in CuCl (whose measured phonon we took from memory), and holes, edges of d or f bands and compounds of Pb, Bi or Po weren't tested."}, "notes": ["Spin–orbit coupling is left out. Where an edge is made of the levels of Se, other than s levels, it can change that carrier's mass severalfold, and the other values change with the mass.", "Masses are in electron masses, at the polar phonons' energy from each band edge, and α is the Fröhlich coupling. The model leaves out short-range forces, which can trap a carrier whatever its α.", "Here k is in the reciprocal vectors of the cell that is given.", "The remaining notes are on the crystal's structure and ground state.", "The gap in r²SCAN is typically 20 to 30% too narrow, by our tests."], "caution": "Some of these results are doubtful; see the notes after them.", "structure": {"cell": {"a": 6.533, "b": 14.912, "c": 6.539}, "sites": [["Ca", "4c", 0, 0.0811, 0.25], ["Ca", "4c", 0, 0.4107, 0.25], ["Ca", "8d", 0.25, 0.25, 0], ["P", "4c", 0, 0.8876, 0.25], ["N", "4c", 0, 0.2516, 0.25], ["Se", "4c", 0, 0.6082, 0.25]], "relaxed_in": "r²SCAN", "starting_structure": "a calculated one from the Alexandria database"}, "values": {"electron_frohlich_coupling": null, "electron_polaron_binding_meV": null, "electron_polaron_mass_m_e": null, "hole_frohlich_coupling": null, "hole_polaron_binding_meV": null, "hole_polaron_mass_m_e": null, "mean_longitudinal_polar_phonon_meV": null}, "ground_state": {"method": "r²SCAN", "program": "dft", "energy_above_hull_meV_per_atom": 35, "magnetic_order": "none"}, "notes_on_the_results": {"notes": ["A vibration at Γ is imaginary, at 30i cm⁻¹, so the crystal would distort. That vibration's kinetic energy is 92% Ca.", "ε∞ is 6.37. What follows is for the undistorted crystal, and leaves out any vibration that stays imaginary with the long wave's own field. By the others, 1/ε∞ − 1/ε₀, as a mean over directions, is 0.121. The longitudinal polar modes that screen most lie between 14 and 65 meV. One mean stands for them only roughly. Of all this, only ε∞ counts as a value.", "Electrons, at the zone-boundary point k = (0, 1, 0): the conductivity mass is 0.40, and α uses ⟨√m⟩² = 0.43. Summed over the polar modes, α is 1.64, and with a mean phonon of 34 meV the length √(ħ/2mω) is 16.2 Å. The polaron is bound by 57.2 meV, and its mass is 0.56. With the band's anisotropy, the coupling is taken to add to the polaron's mass as α = 1.83 would in a round band. By direction and band, the masses run from about 0.30 to 1.0 or more, so one mass stands for them only roughly. None of these numbers for the electrons counts as a value, since the crystal would distort.", "Holes, at Γ: the conductivity mass is 0.49, and α uses ⟨√m⟩² = 0.51, over 2 bands. Summed over the polar modes, α is 1.80, and with a mean phonon of 34 meV the length √(ħ/2mω) is 14.8 Å. The polaron is bound by 62.8 meV, and its mass is 0.72. The bands' mixing, which is left out, would make the polaron heavier. By direction and band, the masses run from about 0.20 to 1.2 or more, so one mass stands for them only roughly. None of these numbers for the holes counts as a value, since the crystal would distort.", "With so narrow a calculated gap, ε∞ and a light band's mass can be far off, and the polarons' values with them."]}, "run_times": {"this_property": ["r²SCAN DFPT Γ-point phonons, permittivity and Born charges with their ground state (14 atoms, 90 k-points, further k-points of its own for the field's response): 54 s on 16 vCPUs (AMD EPYC).", "r²SCAN DFPT Γ-point phonons with their ground state (14 atoms, 288 k-points): 46 s on 16 vCPUs (AMD EPYC).", "r²SCAN single point with band energies, 2 runs (14 atoms, 36 k-points, bands at 56 k-points): 4 to 5 s each on 16 vCPUs (AMD EPYC).", "Together these used 29 vCPU-minutes."]}}